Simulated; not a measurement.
{"material": "amorphous Si₆₅N₃₅ at 2.403 g/cm³", "family": "covalent amorphous films", "design": {"base": "Si", "second": "N", "second_percent": 35, "third": null, "third_percent": 0, "fourth": null, "fourth_percent": 0, "packing": 90}, "nominal_atomic_percent": {"N": 35.0, "Si": 65.0}, "method": "One cell of this glass, which learned potentials quenched from the melt and DFT then relaxed. One cell's values scatter about the glass's. Springs hindered gas molecules from forming while it was hot, and where there is Si they also hinder any O from bonding to C or H. The density is an input. So fast a quench leaves far more dangling bonds than a real film has, and the composition may really crystallise or unmix. VASP then calculated the cells in r²SCAN+rVV10 at one k-point, without spin. A learned potential proposes how the ions follow a strain or a field, and directions in which it slides are pinned. That can leave one cell's modulus a fifth too high. The moduli are Voigt's averages, an upper bound. Neighbours are counted within 0.4 Å of the sum of their covalent radii but not across four-membered rings, and their means are over the atoms other than hydrogen. The mean bond length averages each kind of bond's median, and leaves out bonds to hydrogen. The formation energy is from the elements' crystals and molecules, with no correction. The electrons' responses are plain r²SCAN's. The spectrum is of independent electrons on a finer mesh, with the empty bands raised by HSE06's shift. The index is at 633 nm, from ε∞ in a finite field, with that spectrum's dispersion.", "check_against_measurements": {"summary": "Against measurements on deposited films, at their measured densities, this method's mean error, and its root-mean-square error in a change, were: Young's modulus 15% high and 31% (9 cases, and 4 with no value); index 31% high and 76% (10 cases, and 7 with no value); dielectric constant κ 4% low and 23% (13 cases, and 1 with no value). Over amorphous materials of all sorts, they were 1% high and 2% for 50 bond lengths, and 1% high and 13% for 53 coordination numbers. The index did no better than predicting no change. No formation energy or thermal conductivity was compared.", "properties": {"Young's modulus": {"bar": "missed, with an error in a change of 31%, against a bar of 22% and 143% for predicting no change", "least_change_taken_as_resolved": "37%"}, "dielectric constant κ": {"bar": "missed, with an error in a change of 23%, against a bar of 15% and 40% for predicting no change", "least_change_taken_as_resolved": "27%"}, "mean bond length": {"bar": "missed, with an error in a change of 2.7% among films, against a bar of 2% and 22% for predicting no change", "least_change_taken_as_resolved": "4%"}, "mean coordination number": {"bar": "missed, with an error in a change of 13% (15% among films), against a bar of 10% and 69% for predicting no change", "least_change_taken_as_resolved": "17%"}}, "failed": {"refractive index": "an error in a change of 76%, against a bar of 3.5% and 18% for predicting no change"}}, "atoms_in_the_cell": {"N": 34, "Si": 63}, "density_g_per_cm3": 2.403, "youngs_modulus_gpa": 135.223, "mean_coordination": 3.588, "mean_bond_length_angstrom": 2.02, "formation_energy_ev_per_atom": -0.482, "pressure_gpa": -3.332, "bulk_modulus_gpa": 85.744, "shear_modulus_gpa": 54.651, "hse06_gap_between_levels_at_gamma_ev": 0.487, "failures": ["It gave no response to a field. Its ε∞ was very uneven or far too large, as a level in the gap can make it, and is left out."], "structure_from_the_learned_potential": {"cubic_cell_side_angstrom": 11.577, "positions_angstrom": {"N": [[2.567, 5.701, 6.895], [5.044, 1.244, 5.873], [3.206, 10.605, 5.409], [8.439, 9.103, 6.205], [7.651, 1.955, 6.88], [0.952, 0.536, 5.329], [1.795, 7.814, 8.609], [10.54, 8.959, 8.152], [7.394, 11.002, 7.827], [5.501, 1.332, 8.662], [10.554, 2.411, 6.052], [0.961, 10.245, 7.417], [0.452, 7.499, 6.226], [1.343, 3.139, 4.632], [9.973, 11.339, 6.63], [0.662, 1.316, 2.532], [6.757, 3.077, 4.509], [2.869, 0.665, 7.662], [10.501, 3.414, 3.409], [3.373, 10.15, 9.581], [7.717, 8.394, 8.787], [3.764, 3.337, 7.81], [11.424, 5.189, 5.593], [8.677, 4.368, 6.083], [9.453, 6.642, 7.231], [9.844, 7.39, 4.438], [9.154, 3.628, 8.435], [3.248, 1.236, 3.585], [7.044, 5.702, 8.183], [7.545, 0.142, 4.995], [2.101, 5.938, 4.214], [2.866, 3.758, 2.43], [3.951, 4.031, 5.03], [10.06, 0.602, 3.978]], "Si": [[2.784, 0.211, 9.381], [4.947, 8.433, 7.02], [8.578, 5.156, 7.617], [7.178, 1.091, 8.298], [10.436, 0.379, 9.927], [6.976, 6.939, 9.417], [9.034, 8.274, 7.669], [11.293, 3.601, 4.973], [10.182, 10.747, 0.487], [11.266, 4.96, 11.273], [8.487, 0.016, 3.508], [4.986, 10.181, 10.374], [8.287, 8.191, 4.732], [2.336, 4.574, 0.996], [5.752, 6.133, 6.998], [4.063, 2.44, 2.5], [4.232, 0.229, 4.638], [0.725, 6.395, 1.305], [9.394, 4.654, 2.826], [4.829, 0.992, 10.268], [7.774, 2.658, 0.093], [4.481, 8.226, 0.19], [3.227, 7.165, 3.593], [10.534, 6.644, 5.85], [3.997, 9.075, 4.939], [0.978, 0.99, 10.706], [1.35, 6.103, 5.757], [7.824, 4.509, 4.605], [3.93, 4.617, 6.641], [8.305, 10.832, 6.351], [5.808, 6.429, 0.902], [9.042, 4.598, 0.518], [7.954, 6.644, 0.012], [5.294, 2.58, 0.341], [3.092, 4.029, 9.344], [2.475, 8.077, 1.513], [5.275, 3.758, 3.907], [2.515, 4.256, 4.049], [8.758, 2.25, 9.575], [2.575, 6.213, 8.559], [10.56, 1.781, 2.766], [6.501, 9.625, 8.452], [3.304, 8.703, 8.688], [6.704, 6.485, 4.875], [0.574, 8.529, 7.582], [0.931, 0.055, 1.331], [9.101, 2.899, 6.842], [9.022, 8.485, 1.256], [10.228, 6.899, 2.759], [8.864, 1.005, 1.375], [2.966, 10.336, 1.717], [4.286, 1.665, 7.439], [10.871, 10.66, 7.952], [5.167, 10.164, 3.18], [4.415, 4.734, 11.293], [6.722, 1.623, 5.488], [4.574, 7.004, 9.731], [5.286, 6.022, 3.132], [1.332, 3.302, 10.793], [7.621, 9.49, 2.91], [10.804, 0.766, 5.526], [1.985, 11.27, 6.465], [1.585, 1.516, 4.001]]}}, "structure_relaxed_by_dft": {"cubic_cell_side_angstrom": 11.577, "positions_angstrom": {"N": [[2.57, 5.707, 6.873], [5.053, 1.246, 5.879], [3.222, 10.59, 5.417], [8.431, 9.102, 6.22], [7.652, 1.97, 6.898], [0.955, 0.523, 5.319], [1.771, 7.803, 8.588], [10.531, 8.962, 8.146], [7.388, 11.004, 7.847], [5.493, 1.334, 8.666], [10.56, 2.397, 6.044], [0.943, 10.253, 7.411], [0.455, 7.505, 6.213], [1.336, 3.13, 4.606], [9.969, 11.334, 6.63], [0.661, 1.313, 2.527], [6.754, 3.105, 4.545], [2.867, 0.655, 7.651], [10.482, 3.408, 3.428], [3.345, 10.123, 9.55], [7.709, 8.373, 8.8], [3.757, 3.349, 7.807], [11.437, 5.195, 5.582], [8.703, 4.364, 6.087], [9.463, 6.638, 7.239], [9.842, 7.4, 4.449], [9.163, 3.62, 8.448], [3.265, 1.243, 3.599], [7.05, 5.699, 8.169], [7.568, 0.166, 5.017], [2.095, 5.938, 4.181], [2.89, 3.735, 2.417], [3.945, 4.036, 5.019], [10.061, 0.604, 3.974]], "Si": [[2.757, 0.195, 9.362], [4.976, 8.425, 7.035], [8.589, 5.153, 7.613], [7.174, 1.103, 8.316], [10.411, 0.398, 9.934], [6.979, 6.911, 9.44], [9.024, 8.266, 7.68], [11.296, 3.6, 4.979], [10.152, 10.76, 0.504], [11.23, 4.892, 11.391], [8.481, 0.036, 3.518], [4.938, 10.161, 10.405], [8.296, 8.208, 4.738], [2.387, 4.571, 0.98], [5.762, 6.132, 6.983], [4.076, 2.414, 2.486], [4.259, 0.215, 4.641], [0.768, 6.396, 1.321], [9.402, 4.662, 2.841], [4.796, 0.989, 10.26], [7.739, 2.667, 0.105], [4.457, 8.149, 0.148], [3.239, 7.174, 3.58], [10.537, 6.643, 5.854], [4.038, 9.054, 4.959], [0.959, 1.0, 10.695], [1.36, 6.116, 5.732], [7.841, 4.512, 4.617], [3.942, 4.626, 6.628], [8.298, 10.83, 6.368], [5.795, 6.386, 0.937], [8.974, 4.612, 0.554], [7.924, 6.655, 0.041], [5.29, 2.575, 0.32], [3.081, 4.011, 9.353], [2.511, 8.135, 1.499], [5.27, 3.746, 3.9], [2.509, 4.246, 4.031], [8.762, 2.263, 9.595], [2.536, 6.211, 8.543], [10.559, 1.785, 2.754], [6.502, 9.627, 8.491], [3.285, 8.68, 8.646], [6.727, 6.5, 4.889], [0.559, 8.538, 7.567], [0.919, 0.045, 1.326], [9.116, 2.89, 6.845], [8.996, 8.494, 1.261], [10.232, 6.895, 2.771], [8.848, 1.038, 1.373], [3.127, 10.445, 1.472], [4.283, 1.666, 7.44], [10.857, 10.67, 7.971], [5.182, 10.137, 3.175], [4.469, 4.762, 11.278], [6.728, 1.638, 5.503], [4.6, 6.957, 9.712], [5.304, 6.03, 3.16], [1.268, 3.312, 10.83], [7.605, 9.505, 2.915], [10.804, 0.749, 5.518], [1.989, 11.262, 6.454], [1.593, 1.502, 3.992]]}}, "run_times": ["melt and quenches on learned NEPs in LAMMPS, and an anneal on PET-MAD-S 1.6, 6 runs (97 to 102 atoms): 2,569 to 2,883 s each on 4 vCPUs (AMD EPYC).", "r²SCAN+rVV10 relaxation in VASP, 6 runs (97 to 102 atoms): 398 to 651 s each on 16 vCPUs (AMD EPYC, Intel Xeon).", "r²SCAN response to a field in VASP, 3 runs (97 to 102 atoms): 1,447 to 2,563 s each on 16 vCPUs (AMD EPYC).", "r²SCAN response to a field in VASP (again, by damped steps, as the Born charges had missed their sum rule), 2 runs (97 to 102 atoms): 5,334 to 6,887 s each on 16 vCPUs (AMD EPYC, Intel Xeon).", "r²SCAN+rVV10 force constants in VASP, 3 runs (97 to 102 atoms): 457 to 1,042 s each on 16 vCPUs (AMD EPYC, Intel Xeon).", "r²SCAN+rVV10 elastic constants in VASP, 6 runs (97 to 102 atoms): 678 to 1,372 s each on 16 vCPUs (AMD EPYC, Intel Xeon).", "HSE06 levels in VASP, 4 runs (97 to 102 atoms): 99 to 596 s each on 16 vCPUs (AMD EPYC, Intel Xeon).", "r²SCAN optical spectrum in VASP, 4 runs (97 to 102 atoms): 419 to 721 s each on 16 vCPUs (AMD EPYC).", "r²SCAN response to a field in VASP, with no result: 114 s on 16 vCPUs (AMD EPYC)."]}